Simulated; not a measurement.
{"formula": "Sc3RhZn8", "space_group": "R3m", "property": "Bader charges", "method": {"name": "r²SCAN, with Bader's analysis of the density", "program": "our DFT code", "known_error": "In our tests on over 100 crystals, our DFT code's and VASP's mean charges of an element differed by 0.01 e in the median, and by about 0.3 e at most, in perchlorates, where our DFT code's match a calculation with all the electrons."}, "notes": ["Sites are numbered by element in the order of the structure's list, and are given only where an element's atoms differ by 0.05 e or more.", "A Bader charge is not an oxidation state: in a salt it's usually smaller, and in an alloy it also counts how the atoms share the space.", "Our own script averages the atoms' charges, and gives any maximum of the density on a bond between two like atoms of a non-metal or metalloid to those atoms.", "Electrons between the atoms, as in an electride, count as an atom's unless the density has a maximum there."], "values": {"mean_charges_e": {"Sc": 1.49, "Rh": -0.89, "Zn": -0.45}, "charges_of_unlike_sites_e": {"Sc1": 1.54, "Sc2": 1.45, "Sc3": 1.48, "Zn1": -0.14, "Zn2": -0.85, "Zn3": -0.34, "Zn4": -0.52}, "mean_basin_volumes_Å3": {"Sc": 11.8, "Rh": 21.5, "Zn": 16.2}}, "structure": {"cell": {"a": 5.071, "c": 25.118}, "sites": [["Sc", "3a", 0, 0, 0], ["Sc", "3a", 0, 0, 0.1253], ["Sc", "3a", 0, 0, 0.5137], ["Rh", "3a", 0, 0, 0.6232], ["Zn", "3a", 0, 0, 0.3153], ["Zn", "3a", 0, 0, 0.8168], ["Zn", "9b", 0.1669, 0.8331, 0.9011], ["Zn", "9b", 0.1681, 0.8319, 0.3975]], "relaxed_in": "r²SCAN", "starting_structure": "a calculated one from the Alexandria database"}, "ground_state": {"method": "r²SCAN", "program": "our DFT code", "energy_above_hull_meV_per_atom": 46, "magnetic_order": "none"}, "run_times": {"this_property": ["Our DFT code, r²SCAN single point with Bader charges (12 atoms, 500 k-points): 42 s on 4 vCPUs (AMD EPYC)."]}}